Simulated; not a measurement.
{"formula": "Sr2Ir4ZnGa3", "space_group": "P-4m2", "property": "plasma frequency and Fermi velocity", "method": {"name": "r²SCAN", "program": "The DFT code and BoltzTraP2 26.3.1", "known_error": "In our tests on 28 metals, its plasma frequencies missed the measured ones by 13% in the median and were mostly too high, most of all in the magnets Fe and FeSn, at 1.7 and 2.6 times the measured."}, "notes": ["BoltzTraP2 interpolated the bands from 276 irreducible k-points. The sums over the Fermi surface are at 300 K, without spin–orbit coupling. The plasma frequency is Drude's, unscreened. All electrons are taken to have one mean free path λ, which isn't calculated. Correlations that make electrons heavier are left out."], "values": {"plasma_frequency_eV": 3.26, "rms_fermi_velocity_1e5_m_per_s": 4.63, "resistivity_times_mean_free_path_1e-16_ohm_m2": 23.8, "lowest_plasma_frequency_eV": 2.18, "highest_plasma_frequency_eV": 3.69, "resistivity_times_mean_free_path_along_best_axis_1e-16_ohm_m2": 19.3, "resistivity_times_mean_free_path_along_worst_axis_1e-16_ohm_m2": 44.7}, "structure": {"cell": {"a": 4.298, "c": 10.235}, "sites": [["Sr", "2g", 0, 0.5, 0.2458], ["Ir", "1a", 0, 0, 0], ["Ir", "1b", 0.5, 0.5, 0], ["Ir", "2g", 0, 0.5, 0.6287], ["Zn", "1c", 0.5, 0.5, 0.5], ["Ga", "1d", 0, 0, 0.5], ["Ga", "2g", 0, 0.5, 0.8748]], "relaxed_in": "r²SCAN", "starting_structure": "a calculated one from the Alexandria database"}, "ground_state": {"method": "r²SCAN", "program": "dft", "energy_above_hull_meV_per_atom": 45, "magnetic_order": "none"}, "notes_on_the_results": {"notes": ["The plasma frequency is 3.69 eV in the ab plane and 2.18 along c, with a root mean square of 3.26. On their own k-mesh, these sums have 0.36 states per eV and atom at the Fermi level.", "The resistivity times λ is 19.3 × 10⁻¹⁶ Ω m² in the ab plane and 44.7 along c, with a harmonic mean of 23.8."]}, "run_times": {"this_property": ["r²SCAN single point with band energies (10 atoms, 256 k-points, bands at 50 k-points): 33 s on 4 vCPUs (AMD EPYC).", "r²SCAN single point with band energies, 4 runs (10 atoms, 256 k-points): from 15 s (bands at 126 k-points) to 32 s (bands at 320 k-points) on 16 vCPUs (AMD EPYC), summing to 1.8 min.", "BoltzTraP2, band interpolation and Boltzmann transport, 3 runs (10 atoms, 8 bands): from 3 s (126 irreducible k-points) to 5 s (276 irreducible k-points) on 4 vCPUs (AMD EPYC), summing to 12 s.", "Together these used 31 vCPU-minutes."]}}